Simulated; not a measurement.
{"formula": "Pb2EuI6", "space_group": "R-3m", "property": "magnetic ground state among collinear orders", "method": {"name": "r²SCAN+rVV10", "program": "dft", "known_error": "On compounds whose moments are Eu's in our tests, it told rightly whether a magnet has a net moment or is an antiferromagnet in 40 of 65, gave a net moment to 25 of the 51 antiferromagnets, and gave moments to all 6 that have no magnetic order. Its competing phases and elements may have used any of our builds. Put on one zero, their energies agreed within 0.13 meV per atom in nine of ten, but about one magnetic run in fifty ended in another state."}, "notes": ["The moments are spins alone, and a site's is that within a sphere whose radius is about 0.4 of its atom's shortest bond.", "A label such as I3 counts that element's sites, in the structure's order.", "The values with spin–orbit coupling rest on a further run, with no atom moved and the spins started along c. All the others leave it out.", "r²SCAN can make the volume of a compound of divalent Eu 5% too small.", "r²SCAN puts europium's filled 4f states too high, so the real gap may be much wider than r²SCAN's.", "With spin–orbit coupling a gap in r²SCAN+rVV10 is usually too narrow, so it needn't be nearer the real one than the gap without."], "caution": "Some of these results are doubtful; see the notes after them.", "values": {"magnetic_order": "ferromagnetic", "kind_of_order_is_decided_in_this_method": false, "net_moment_μB_per_formula_unit": 7.0, "magnetisation_T": 0.21, "site_moments_μB": {"Eu": 6.93, "I3": -0.04}, "with_spin_orbit": {"sizes_of_spin_moments_μB": {"Eu": 6.88}, "net_spin_moment_μB_per_formula_unit": 6.94}, "without_it_on_the_same_k_points": {"sizes_of_spin_moments_μB": {"Eu": 6.93}, "net_spin_moment_μB_per_formula_unit": 7.0}, "list_of_orders": [{"order": "parallel spins", "energy_meV_per_magnetic_atom": 0}, {"order": "spins opposed in none of the Eu–Eu pairs at 4.59 Å and all at 21.27 Å", "energy_meV_per_magnetic_atom": 0.0}, {"order": "spins opposed in 2/3 of the Eu–Eu pairs at 4.59 Å and half at 21.27 Å", "energy_meV_per_magnetic_atom": 5.8}, {"order": "spins opposed in 2/3 of the Eu–Eu pairs at 4.59 Å and 1/3 at 21.27 Å", "energy_meV_per_magnetic_atom": 5.8}]}, "structure": {"cell": {"a": 4.59, "c": 63.323}, "sites": [["Pb", "6c", 0, 0, 0.4447], ["Eu", "3a", 0, 0, 0], ["I", "6c", 0, 0, 0.0819], ["I", "6c", 0, 0, 0.1926], ["I", "6c", 0, 0, 0.3042]], "relaxed_in": "r²SCAN+rVV10", "starting_structure": "a calculated one, made by putting other elements into a structure from the Materials Project or the Crystallography Open Database and relaxing it with the learned potential PET-OMat"}, "ground_state": {"method": "r²SCAN+rVV10", "program": "dft", "energy_above_hull_meV_per_atom": 4}, "notes_on_the_results": {"notes": ["By their coarse meshes of k-points, the list's energies can be several meV off.", "The magnetic order is undecided, since the lowest states are too close to rank with confidence. One of them has opposed spins and no net moment, and the values are for another.", "This is the lowest state found from five collinear starts. The list's distances and energies, per Eu, are from rougher runs with fewer k-points, on the structure relaxed from parallel spins. With the full k-points, and relaxed only where that promised a gain, the best other state lies within 0.1 meV per Eu of it. The list leaves out further states, from +5.8 up."]}}